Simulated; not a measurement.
{"material": "amorphous SiO₂/largely crystalline HfO₂ with an oxide layer of 50% B and 50% Lu", "family": "dipole layers between amorphous silica and largely crystalline hafnia", "design": {"dopant": "B", "codopant": "Lu", "share": 50}, "added_cations_1e14_per_cm2": {"B": 3.63, "Lu": 3.63}, "method": "Learned potentials made this structure. NEP89 quenched the two films, and PET-MAD relaxed them, and then, with every mass set to 25 u, melted the middle of the stack at 5000 K, held it at 3200 K for 4.5 ps, cooled it to 1400 K in 9 ps and then to 100 K, and relaxed it. r²SCAN at 500 eV (PAW, Γ point, dipole correction) then relaxed it for up to 12 steps, towards 0.12 eV/Å. Atoms tagged 0 stayed where the potentials put them, and those tagged 2 moved as one body. The undoped stacks' and crystalline oxides' values were calculated beforehand in the DFT code, with the same PAW files. A threshold shift is the vacuum step of a blank, which is the same stack with a layer of HfO₂, less this stack's.", "check_against_measurements": "This method missed its check: for six elements, differences between mean shifts were 0.32 V off, where 0.25 was allowed and predicting no change gives 0.44. That supports a large change's direction, and not its size. The other quantities are unchecked. No measured shift was compared for B. No measured shift was compared for Lu.", "limits": "There is no silicon channel, gate metal or fixed charge, and the layer was put at the interface by hand. The potentials have no explicit long-range electrostatics. PET-MAD's energies favour large dipoles more than r²SCAN's do, so it probably exaggerates differences between layers. The slab's free faces can set its gap. The melt's height is fixed by an assumed volume for each oxide, which the added thickness mostly repeats.", "note": "This is one small glass. Its step scatters from glass to glass by 0.6 to 1.2 V, depending on the layer, so only the mean of many is a prediction. A state's shares are as the DFT code divides it among the atoms, and another division would give other shares.", "zero_of_the_shifts": "The blank only adds HfO₂ to HfO₂, which should shift nothing, yet its vacuum step lies 0.26 ± 0.05 V from that of the stack with no layer, for an unknown cause. So the zero of these shifts is unsure by about that much, and those from the blank were mostly more negative than the measured ones. This layer's mean shift is negative from the blank and positive from the stack with no layer, so the calculation doesn't show which way it moves a threshold.", "threshold_shift_of_all_cells_V": {"mean": -0.141, "standard_error": 0.079, "cells": 125, "mean_from_the_stack_with_no_layer": 0.133}, "r2SCAN": {"vacuum_step_hafnia_less_silica_eV": -2.471, "slab_gap_eV": 3.089, "highest_filled_state_shares": {"O": 0.96, "Si": 0.04, "Hf": 0.0, "B": 0.0, "Lu": 0.0}, "lowest_empty_state_shares": {"O": 0.41, "Si": 0.0, "Hf": 0.59, "B": 0.0, "Lu": 0.0}, "threshold_shift_V": 1.416, "largest_force_left_eV_per_angstrom": 0.098, "dopants": {"B": {"effective_coordination_number": 2.68, "oxygen_bond_angstrom": 1.344, "share_of_its_oxygens_on_Si": 0.09, "share_of_its_oxygens_on_Hf": 0.55}, "Lu": {"effective_coordination_number": 5.11, "oxygen_bond_angstrom": 2.185, "share_of_its_oxygens_on_Si": 0.28, "share_of_its_oxygens_on_Hf": 0.5}}, "Si_O_Si_bridges": 44, "oxygens_on_one_Si": 7, "O_O_bonds": 0}, "structure_from_the_learned_potentials": {"cell_angstrom": [10.5, 10.5, 29.0], "elements": "O Si O O O Si Si Si Si O O Si O O Si O O Si O O O Si O O O O O Si Si Si O O O O O Si O Si O Si O O O Si Si O O O Si Si O O Si O Si O O O O O O Si O O Si O O O O O O Si Hf O O Hf O Hf O Hf O O Hf O Hf O O O O O Hf Hf Hf O O Hf O O O Hf O Hf O Hf O O O O Hf Hf Hf Hf O Hf O O O Hf O O O O O Hf O Hf O O O O Hf O O O O Hf O O O O O Hf O O O O O O O B Lu Lu O B O O Lu O O B B O Lu O", "tags": "00010110100001111010110111100011010001011100000110011110100001100101011122221121112222111111222122112222111122111222211221212211111221112122221111111111111111111111", "positions_angstrom": [[9.705, 2.914, 5.35], [5.353, 4.503, 6.76], [2.316, 9.972, 5.874], [6.018, 3.857, 10.664], [0.91, 6.389, 7.69], [8.674, 5.801, 12.996], [7.563, 8.64, 11.968], [0.956, 6.766, 6.091], [1.139, 6.783, 13.279], [6.154, 0.969, 7.956], [7.594, 1.298, 5.788], [10.492, 2.656, 8.5], [0.578, 3.699, 7.404], [7.84, 8.346, 10.405], [4.916, 2.789, 11.262], [1.708, 7.416, 9.985], [2.022, 9.917, 10.374], [9.18, 1.547, 6.126], [5.825, 9.145, 9.037], [6.654, 5.392, 6.381], [0.86, 3.518, 11.779], [2.122, 8.463, 11.129], [1.204, 1.643, 8.878], [0.14, 0.48, 13.14], [9.294, 1.885, 16.069], [5.532, 2.307, 12.633], [9.026, 4.848, 11.701], [7.882, 5.614, 7.386], [3.874, 9.891, 6.411], [2.011, 6.292, 8.876], [10.141, 6.188, 13.662], [6.15, 6.456, 9.788], [5.508, 2.968, 6.243], [2.05, 5.679, 12.447], [10.183, 0.298, 5.777], [0.75, 9.684, 6.34], [4.953, 0.424, 5.708], [6.844, 7.875, 9.216], [9.308, 1.839, 7.725], [2.13, 4.446, 11.358], [10.11, 0.185, 10.392], [3.487, 3.562, 11.452], [0.666, 5.363, 5.268], [6.073, 1.426, 6.39], [3.725, 6.947, 6.573], [9.153, 5.271, 6.542], [5.13, 4.514, 8.382], [2.053, 4.934, 9.78], [9.79, 3.467, 11.328], [10.303, 4.247, 6.083], [4.221, 5.457, 6.116], [9.841, 3.408, 9.727], [0.897, 0.079, 9.379], [8.381, 10.004, 12.305], [6.293, 4.871, 9.448], [3.804, 10.355, 7.975], [9.073, 2.119, 11.892], [2.442, 7.147, 5.637], [4.506, 8.368, 6.336], [0.769, 9.697, 7.973], [0.193, 8.203, 5.874], [9.597, 0.529, 11.932], [6.024, 8.93, 12.438], [7.91, 7.113, 8.037], [4.909, 0.551, 8.925], [1.061, 8.123, 12.333], [7.689, 4.542, 8.608], [4.657, 1.504, 10.165], [3.37, 6.848, 8.17], [3.603, 8.266, 11.774], [8.039, 7.265, 12.702], [4.57, 8.56, 13.06], [0.939, 6.514, 23.294], [0.931, 2.512, 21.726], [0.939, 5.037, 21.91], [4.437, 1.26, 23.306], [6.273, 1.122, 19.899], [9.75, 10.124, 18.164], [2.689, 5.363, 23.726], [0.922, 2.142, 19.565], [7.82, 1.041, 17.748], [2.789, 8.803, 19.862], [6.186, 3.923, 22.2], [6.189, 0.112, 23.732], [0.935, 1.257, 23.306], [7.935, 10.29, 21.912], [7.952, 8.991, 18.22], [2.658, 1.091, 19.702], [9.55, 6.37, 19.608], [2.655, 3.611, 20.025], [5.994, 4.746, 18.28], [4.377, 2.142, 19.6], [7.937, 6.513, 23.296], [4.434, 7.76, 21.718], [0.937, 10.292, 21.904], [9.726, 4.845, 18.316], [2.686, 2.554, 23.68], [7.932, 2.513, 21.72], [4.505, 4.144, 14.782], [5.044, 7.391, 16.14], [6.19, 7.803, 23.674], [7.936, 1.261, 23.304], [4.438, 10.288, 21.917], [2.687, 3.921, 22.204], [0.845, 3.615, 18.155], [7.899, 3.873, 18.16], [9.639, 3.671, 20.06], [2.458, 4.479, 16.183], [6.187, 9.175, 22.202], [9.686, 9.178, 22.19], [6.249, 10.207, 18.466], [2.591, 4.81, 18.308], [1.628, 7.211, 14.749], [4.438, 6.508, 23.301], [2.681, 7.806, 23.671], [9.679, 2.557, 23.682], [7.933, 7.763, 21.711], [0.994, 7.495, 19.573], [2.345, 0.232, 15.584], [9.688, 5.368, 23.724], [4.436, 5.037, 21.911], [9.584, 1.124, 19.684], [9.687, 7.808, 23.661], [4.42, 7.505, 19.552], [4.434, 2.509, 21.721], [2.686, 9.174, 22.196], [0.906, 6.128, 17.872], [6.51, 5.564, 16.483], [7.041, 7.721, 15.98], [6.35, 6.385, 19.41], [7.962, 7.663, 19.684], [9.688, 0.113, 23.722], [6.187, 5.361, 23.724], [9.778, 8.897, 20.026], [2.691, 6.289, 19.749], [7.94, 2.356, 19.613], [2.682, 0.111, 23.725], [6.166, 8.899, 20.128], [7.936, 5.04, 21.909], [0.939, 7.762, 21.707], [6.184, 2.554, 23.675], [9.685, 3.925, 22.205], [6.151, 3.644, 20.051], [4.59, 0.757, 18.02], [5.053, 8.577, 17.95], [3.587, 8.878, 16.083], [4.353, 3.575, 18.111], [3.818, 9.794, 13.869], [0.864, 0.853, 17.891], [3.236, 9.797, 15.11], [6.408, 3.353, 14.195], [2.7, 10.184, 17.869], [6.917, 2.196, 15.832], [7.538, 6.509, 16.353], [4.266, 6.149, 17.758], [8.84, 6.249, 16.787], [0.277, 0.687, 15.165], [9.898, 9.54, 16.156], [4.757, 7.382, 14.177], [8.014, 1.765, 16.456], [3.459, 4.281, 15.445], [0.878, 8.698, 17.983], [0.16, 7.52, 16.18], [7.733, 4.923, 13.935]]}, "structure_after_r2SCAN": {"cell_angstrom": [10.5, 10.5, 29.0], "elements": "O Si O O O Si Si Si Si O O Si O O Si O O Si O O O Si O O O O O Si Si Si O O O O O Si O Si O Si O O O Si Si O O O Si Si O O Si O Si O O O O O O Si O O Si O O O O O O Si Hf O O Hf O Hf O Hf O O Hf O Hf O O O O O Hf Hf Hf O O Hf O O O Hf O Hf O Hf O O O O Hf Hf Hf Hf O Hf O O O Hf O O O O O Hf O Hf O O O O Hf O O O O Hf O O O O O Hf O O O O O O O B Lu Lu O B O O Lu O O B B O Lu O", "tags": "00010110100001111010110111100011010001011100000110011110100001100101011122221121112222111111222122112222111122111222211221212211111221112122221111111111111111111111", "positions_angstrom": [[9.705, 2.914, 5.35], [5.353, 4.503, 6.76], [2.316, 9.972, 5.874], [6.087, 3.876, 10.672], [0.91, 6.389, 7.69], [8.967, 5.919, 12.943], [7.776, 8.68, 11.842], [0.956, 6.766, 6.091], [1.465, 6.778, 13.202], [6.154, 0.969, 7.956], [7.594, 1.298, 5.788], [10.492, 2.656, 8.5], [0.578, 3.699, 7.404], [8.01, 8.384, 10.283], [5.014, 2.755, 11.223], [1.646, 7.401, 9.978], [2.066, 9.929, 10.318], [9.18, 1.547, 6.126], [5.86, 9.16, 9.068], [6.654, 5.392, 6.381], [1.002, 3.457, 11.715], [2.252, 8.466, 11.012], [1.204, 1.643, 8.878], [0.344, 0.523, 12.972], [9.592, 1.89, 15.78], [5.693, 2.192, 12.529], [9.319, 4.96, 11.671], [7.882, 5.614, 7.386], [3.874, 9.891, 6.411], [2.011, 6.292, 8.876], [10.418, 6.32, 13.672], [6.201, 6.478, 9.814], [5.508, 2.968, 6.243], [2.228, 5.635, 12.343], [10.183, 0.298, 5.777], [0.75, 9.684, 6.34], [4.953, 0.424, 5.708], [6.892, 7.897, 9.198], [9.308, 1.839, 7.725], [2.26, 4.395, 11.281], [10.124, 0.247, 10.34], [3.6, 3.527, 11.445], [0.666, 5.363, 5.268], [6.073, 1.426, 6.39], [3.725, 6.947, 6.573], [9.153, 5.271, 6.542], [5.13, 4.514, 8.382], [2.125, 4.908, 9.732], [9.928, 3.502, 11.318], [10.303, 4.247, 6.083], [4.221, 5.457, 6.116], [9.85, 3.407, 9.731], [0.919, 0.087, 9.349], [8.498, 10.07, 12.27], [6.302, 4.895, 9.44], [3.804, 10.355, 7.975], [9.141, 2.21, 11.959], [2.442, 7.147, 5.637], [4.506, 8.368, 6.336], [0.769, 9.697, 7.973], [0.193, 8.203, 5.874], [9.693, 0.6, 11.883], [6.217, 8.888, 12.209], [7.91, 7.113, 8.037], [4.909, 0.551, 8.925], [1.362, 8.166, 12.355], [7.689, 4.542, 8.608], [4.67, 1.51, 10.148], [3.37, 6.848, 8.17], [3.796, 8.184, 11.435], [8.341, 7.359, 12.603], [4.764, 8.441, 12.722], [1.274, 6.205, 22.869], [1.266, 2.203, 21.301], [1.274, 4.728, 21.485], [4.772, 0.951, 22.882], [6.616, 0.827, 19.499], [10.06, 9.865, 17.842], [3.024, 5.054, 23.302], [1.243, 1.906, 19.144], [8.158, 0.797, 17.356], [3.124, 8.519, 19.453], [6.521, 3.614, 21.775], [6.524, -0.197, 23.308], [1.27, 0.948, 22.881], [8.27, 9.982, 21.487], [8.294, 8.712, 17.818], [2.972, 0.831, 19.291], [9.873, 6.079, 19.205], [2.969, 3.337, 19.601], [6.304, 4.471, 17.88], [4.711, 1.857, 19.177], [8.272, 6.204, 22.872], [4.769, 7.452, 21.294], [1.272, 9.983, 21.48], [10.038, 4.576, 17.877], [3.021, 2.245, 23.256], [8.267, 2.204, 21.296], [4.977, 4.175, 14.463], [5.338, 7.152, 15.718], [6.524, 7.494, 23.249], [8.271, 0.953, 22.88], [4.773, 9.979, 21.493], [3.022, 3.612, 21.78], [1.17, 3.361, 17.713], [8.205, 3.623, 17.778], [9.987, 3.391, 19.629], [2.819, 4.168, 15.734], [6.522, 8.866, 21.777], [10.021, 8.869, 21.766], [6.586, 9.927, 18.052], [2.906, 4.544, 17.869], [2.05, 7.084, 14.66], [4.773, 6.199, 22.877], [3.016, 7.497, 23.247], [10.014, 2.248, 23.258], [8.268, 7.454, 21.287], [1.317, 7.198, 19.16], [2.674, 0.067, 15.314], [10.023, 5.059, 23.299], [4.771, 4.728, 21.486], [9.906, 0.852, 19.325], [10.022, 7.499, 23.237], [4.74, 7.218, 19.128], [4.769, 2.2, 21.296], [3.021, 8.865, 21.772], [1.209, 5.877, 17.461], [6.792, 5.362, 16.155], [7.339, 7.47, 15.513], [6.648, 6.084, 19.047], [8.272, 7.354, 19.258], [10.023, -0.196, 23.297], [6.522, 5.053, 23.3], [10.088, 8.599, 19.634], [3.006, 5.999, 19.338], [8.26, 2.08, 19.201], [3.017, -0.198, 23.3], [6.509, 8.618, 19.715], [8.272, 4.731, 21.484], [1.274, 7.453, 21.283], [6.519, 2.245, 23.251], [10.02, 3.616, 21.781], [6.467, 3.34, 19.64], [4.923, 0.468, 17.643], [5.448, 8.259, 17.555], [4.033, 8.776, 15.736], [4.668, 3.3, 17.704], [4.025, 9.678, 13.516], [1.151, 0.632, 17.492], [3.568, 9.669, 14.793], [6.863, 3.25, 13.876], [3.0, 9.935, 17.497], [7.198, 2.033, 15.526], [7.83, 6.266, 15.927], [4.54, 5.891, 17.341], [9.104, 6.033, 16.467], [0.614, 0.629, 14.993], [10.187, 9.416, 15.826], [4.954, 7.214, 13.778], [8.322, 1.626, 16.127], [3.877, 4.128, 15.048], [1.184, 8.465, 17.623], [0.362, 7.349, 15.838], [8.07, 5.016, 13.898]]}, "run_times": ["melt and quench of 2 cells with the learned potential PET-MAD, 64 runs (164 atoms): 3,859 to 5,714 s each on 4 vCPUs (AMD EPYC, Intel Xeon).", "r²SCAN relaxation, 127 runs (164 atoms): 118 to 786 s each on 16 vCPUs (AMD EPYC, Intel Xeon).", "HSE06 single point, 4 runs (164 atoms): 453 to 815 s each on 16 vCPUs (AMD EPYC, Intel Xeon)."]}